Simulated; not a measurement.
{"formula": "ZrTi2O6", "space_group": "Cm", "property": "surface energy and band edges", "of": {"face": "(0 0 1)", "terminations": ["TiO, with O at 0.52 Å beneath it as cut", "O, with Ti at 0.30 Å beneath it as cut"]}, "method": {"name": "r²SCAN on a slab", "program": "dft"}, "notes": ["The cut breaks 22.3 Ti–O (2.03 to 2.20 Å) bonds per nm², for the two new faces together.", "The slab's two sides differ, so its energy and stress are their means, and any pair of numbers is in the order of the terminations.", "The slab is bare and stoichiometric. A learned potential (PET-OMat) chose its cut.", "The remaining notes are on the crystal's structure and ground state.", "In a wide-gap oxide of Ti, V, Nb, Ta, Mo or W, the gap in r²SCAN is typically 0 to 15% below the measured edge of absorption, by our tests."], "caution": "Some of these results are doubtful; see the notes after them.", "values": {"mean_surface_energy_J_per_m2": null, "ionisation_energy_eV": null, "electron_affinity_eV": null}, "structure": {"cell": {"a": 9.819, "b": 3.653, "c": 6.625, "beta": 118.86}, "sites": [["Zr", "2a", 0, 0, 0], ["Ti", "2a", 0.1547, 0, 0.6007], ["Ti", "2a", 0.7991, 0, 0.3573], ["O", "2a", 0.2382, 0, 0.3471], ["O", "2a", 0.3344, 0, 0.8723], ["O", "2a", 0.6215, 0, 0.0568], ["O", "2a", 0.6812, 0, 0.5496], ["O", "2a", 0.9464, 0, 0.2632], ["O", "2a", 0.9913, 0, 0.6725]], "relaxed_in": "r²SCAN", "starting_structure": "a calculated one from the Alexandria database", "slab": {"atoms": 36, "thickness_A": 23.2, "surface_cell": {"a": 3.65, "b": 5.24, "gamma": 110.4}}}, "ground_state": {"method": "r²SCAN", "program": "dft", "energy_above_hull_meV_per_atom": 45, "magnetic_order": "none"}, "notes_on_the_results": {"notes": ["As cut, the slab has an electric field inside, from a polar cut or from charge that passes between its sides, and it wasn't relaxed. Another termination of this face needn't have one. Such a field tilts a slab's levels, and makes its energy depend on its thickness. So its figures are unreliable, and none is given as a value.", "The remaining notes are on the crystal's structure and ground state.", "Another structure of this formula, one from the Materials Project in space group P1, lies 12 meV per atom below the crystal."], "on_the_method": {"known_error": "None applies, since it gives no value."}}, "run_times": {"this_property": ["The learned potential PET-OMat, first guess at the structure, which DFT may not use (9 atoms): 8 s on 4 vCPUs (AMD EPYC).", "The learned potential PET-OMat, screening and relaxations of candidate slabs, 5 runs (at most 128 atoms): from 91 s (1 face) to 8.9 min (15 faces) on 16 vCPUs (AMD EPYC), summing to 16 min.", "r²SCAN single point, 14 runs: from 23 s (36 atoms, 36 k-points, cell with vacuum) to 6.1 min (108 atoms, 54 k-points, cell with vacuum) on 16 vCPUs (AMD EPYC), summing to 20 min.", "r²SCAN single point, 6 runs: from 11 s (9 atoms, 180 k-points) to 31 s (54 atoms, 4 k-points, cell with vacuum) on 4 vCPUs (AMD EPYC), summing to 1.9 min.", "r²SCAN relaxation in a fixed cell, 2 runs (6 k-points, cell with vacuum): 29 s (54 atoms, 6 steps) and 51 s (81 atoms, 8 steps) on 16 vCPUs (AMD EPYC).", "r²SCAN single point with band energies (81 atoms, 12 k-points, bands at 20 k-points, cell with vacuum): 61 s on 16 vCPUs (AMD EPYC).", "r²SCAN single point with band energies, 2 runs (9 atoms, bands at 1 k-point): 7 s (60 k-points) and 8 s (72 k-points) on 4 vCPUs (AMD EPYC).", "HSE06 single point with band energies (9 atoms, 60 k-points, bands at 3 k-points): 15 s on 16 vCPUs (AMD EPYC).", "HSE06 single point (54 atoms, 4 k-points, cell with vacuum): 51 s on 16 vCPUs (AMD EPYC).", "Together these used 11 vCPU-hours.", "These runs were for 5 cuts of its faces together."]}}